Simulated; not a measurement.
{"material": "amorphous SiO₂/largely crystalline HfO₂ with an oxide layer of 50% Ba and 50% Mg, at 10.9×10¹⁴ cations/cm²", "family": "thinner and thicker dipole layers between amorphous silica and largely crystalline hafnia", "design": {"dopant": "Ba", "codopant": "Mg", "share": 50, "cations": 12}, "added_cations_1e14_per_cm2": {"Ba": 5.44, "Mg": 5.44}, "method": "Learned potentials made this structure. NEP89 quenched the two films, and PET-MAD relaxed them, and then, with every mass set to 25 u, melted the middle of the stack at 5000 K, held it at 3200 K for 4.5 ps, cooled it to 1400 K in 9 ps and then to 100 K, and relaxed it. r²SCAN at 500 eV (PAW, Γ point, dipole correction) then relaxed it for up to 12 steps, towards 0.12 eV/Å. Atoms tagged 0 stayed where the potentials put them, and those tagged 2 moved as one body. The undoped stacks' and crystalline oxides' values were calculated beforehand in the DFT code, with the same PAW files. A threshold shift is the vacuum step of a blank, which is the same stack with a layer of HfO₂, less this stack's. The blank's layer has as many cations as this one. What HSE06 adds to the blank is taken from a blank with eight. No cell was tested for whether bonds still join the silica to the hafnia.", "check_against_measurements": "At this dose the method failed its check. With La, Al and Y, mean shifts from the blank were 0.37 V off, where predicting no shift gives 0.29, though the three came out in the measured order. From the stack with no layer, which wasn't the check's zero, they were 0.20 V off. The measured values were interpolated or scaled from other doses, and the other elements and quantities are unchecked at this one. No measured shift was compared for Ba. Measured with Mg alone, in other stacks: −0.2 V (Ritzenthaler et al., ICICDT 2015) and −0.5 V (Sato et al., VLSI Symposium 2008), both at unknown doses.", "limits": "There is no silicon channel, gate metal or fixed charge, and the layer was put at the interface by hand. The potentials have no explicit long-range electrostatics. PET-MAD's energies favour large dipoles more than r²SCAN's do, so it probably exaggerates differences between layers. The slab's free faces can set its gap. The melt's height is fixed by an assumed volume for each oxide, which the added thickness mostly repeats.", "note": "This is one small glass. Its step scatters from glass to glass by 0.6 to 1.2 V, depending on the layer, so only the mean of many is a prediction. A state's shares are as the DFT code divides it among the atoms, and another division would give other shares.", "zero_of_the_shifts": "The blank only adds HfO₂ to HfO₂, which should shift nothing, yet its vacuum step lies 0.41 ± 0.05 V from that of the stack with no layer, for an unknown cause. So the zero of these shifts is unsure by about that much, and those from the blank were mostly more negative than the measured ones.", "threshold_shift_of_all_cells_V": {"mean": -1.386, "standard_error": 0.094, "cells": 127, "mean_from_the_stack_with_no_layer": -0.976}, "r2SCAN": {"vacuum_step_hafnia_less_silica_eV": 0.089, "slab_gap_eV": 3.55, "highest_filled_state_shares": {"O": 0.94, "Si": 0.0, "Hf": 0.05, "Mg": 0.0, "Ba": 0.01}, "lowest_empty_state_shares": {"O": 0.61, "Si": 0.19, "Hf": 0.01, "Mg": 0.08, "Ba": 0.12}, "threshold_shift_V": -1.92, "largest_force_left_eV_per_angstrom": 0.083, "dopants": {"Ba": {"effective_coordination_number": 5.68, "oxygen_bond_angstrom": 2.713, "share_of_its_oxygens_on_Si": 0.46, "share_of_its_oxygens_on_Hf": 0.58}, "Mg": {"effective_coordination_number": 4.03, "oxygen_bond_angstrom": 2.007, "share_of_its_oxygens_on_Si": 0.73, "share_of_its_oxygens_on_Hf": 0.36}}, "Si_O_Si_bridges": 39, "oxygens_on_one_Si": 18, "O_O_bonds": 0}, "structure_from_the_learned_potentials": {"cell_angstrom": [10.5, 10.5, 30.0], "elements": "O Si O Si O O O Si Si Si Si O O O O O O O Si O O O O O O O O Si Si O O O Si Si Si Si O O O O O Si O Si Si O O Si O O O Si Si Si O O Si O O O O O O O O O O Si Si O O Si O O O Hf Hf O O O O Hf Hf O O Hf O O O Hf Hf O Hf O O O O O O Hf Hf Hf O Hf Hf O O O O O O O O O Hf Hf Hf O O O O Hf Hf O O O Hf O O Hf O Hf Hf O Hf O O O O Hf O O O O O Mg Ba Mg Ba Ba Mg Mg Ba Mg Mg O O O Ba O O O O Ba O O O O", "tags": "000111001000100001110011001000101100001100001110000111111100111110111110122111221122221221111121112222111211111111122221222222111121212122122222111111111111111111111111", "positions_angstrom": [[5.39, 8.342, 5.76], [2.246, 3.444, 5.844], [2.34, 6.485, 7.828], [0.668, 7.655, 13.877], [8.976, 5.341, 10.542], [2.299, 2.204, 12.145], [1.194, 2.421, 5.127], [0.856, 8.887, 6.343], [7.7, 4.479, 10.026], [4.861, 2.137, 6.459], [2.404, 6.354, 6.199], [0.125, 1.775, 7.452], [0.978, 8.958, 14.882], [1.341, 10.381, 5.905], [5.27, 7.155, 8.076], [6.27, 3.005, 6.471], [5.158, 4.375, 8.319], [3.678, 3.761, 10.213], [2.262, 1.1, 10.9], [6.311, 3.376, 16.243], [3.773, 2.955, 5.552], [7.704, 4.504, 8.355], [1.876, 0.885, 14.317], [8.738, 5.433, 16.312], [3.962, 6.274, 5.831], [1.108, 8.76, 7.94], [1.968, 8.31, 10.243], [6.443, 4.4, 7.324], [5.823, 9.786, 6.374], [7.312, 9.922, 5.785], [9.839, 9.191, 10.106], [1.628, 7.661, 5.604], [3.571, 6.918, 13.274], [7.1, 1.725, 10.945], [0.986, 2.712, 8.432], [5.941, 8.342, 8.932], [6.418, 5.698, 6.332], [5.719, 9.681, 8.003], [0.316, 8.227, 12.38], [9.996, 6.804, 14.499], [4.353, 1.982, 8.01], [0.433, 1.247, 5.948], [5.031, 0.62, 5.901], [8.786, 10.09, 6.338], [1.833, 10.22, 15.477], [5.114, 8.029, 10.27], [2.003, 6.752, 13.75], [1.553, 7.498, 8.842], [9.752, 8.802, 6.075], [9.444, 0.815, 5.486], [1.853, 4.984, 5.509], [1.242, 2.147, 13.48], [0.018, 5.136, 10.119], [4.722, 3.11, 16.356], [1.19, 10.491, 11.415], [10.252, 1.872, 13.019], [0.618, 9.05, 11.056], [5.902, 2.271, 9.986], [0.121, 3.906, 9.079], [8.699, 10.322, 7.953], [7.528, 8.377, 9.272], [6.437, 5.06, 10.753], [3.657, 5.936, 11.951], [0.428, 6.534, 9.447], [1.661, 1.796, 9.581], [2.088, 3.343, 7.443], [0.719, 4.635, 11.461], [8.458, 9.716, 9.428], [4.694, 3.039, 9.217], [8.187, 3.0, 10.724], [6.738, 1.501, 12.475], [5.295, 6.881, 6.474], [3.722, 3.662, 20.509], [7.824, 0.66, 24.869], [7.496, 9.41, 23.056], [7.269, 7.463, 19.562], [2.965, 0.605, 18.038], [9.881, 2.86, 16.472], [10.264, 0.665, 24.818], [4.967, 9.416, 22.86], [4.128, 3.036, 14.836], [4.5, 5.691, 20.786], [1.133, 4.16, 23.345], [2.573, 4.159, 24.871], [5.014, 7.665, 24.818], [8.969, 5.91, 24.445], [0.933, 4.036, 21.19], [7.824, 4.16, 24.873], [2.246, 2.41, 23.057], [2.08, 2.418, 20.616], [10.144, 4.503, 15.391], [1.184, 0.341, 16.823], [2.194, 5.218, 17.95], [6.194, 0.56, 21.248], [2.574, 0.659, 24.871], [8.469, 0.365, 17.247], [4.311, 1.758, 17.212], [3.767, 1.088, 20.128], [7.496, 2.412, 23.058], [3.718, 5.91, 24.446], [3.719, 9.409, 24.445], [6.383, 4.162, 23.346], [5.558, 6.196, 19.237], [0.008, 5.789, 20.648], [7.678, 0.321, 19.008], [2.246, 9.41, 23.056], [8.62, 6.077, 20.186], [8.627, 9.013, 19.876], [6.2, 7.857, 21.265], [1.662, 2.123, 18.707], [8.86, 4.041, 13.88], [6.095, 4.22, 21.214], [6.18, 9.373, 19.082], [9.504, 0.95, 19.673], [5.385, 2.388, 20.665], [1.132, 0.66, 23.345], [8.97, 2.411, 24.446], [10.264, 4.166, 24.815], [10.218, 2.417, 22.861], [0.94, 9.343, 19.085], [7.824, 7.66, 24.87], [1.133, 7.66, 23.343], [8.969, 9.41, 24.445], [2.573, 7.659, 24.869], [10.217, 9.419, 22.859], [10.217, 5.919, 22.859], [4.928, 9.452, 20.674], [6.644, 2.068, 19.15], [1.223, 0.69, 21.272], [2.311, 7.91, 19.56], [2.246, 5.909, 23.056], [10.312, 9.823, 20.609], [6.383, 7.66, 23.345], [7.379, 7.414, 17.609], [6.382, 0.66, 23.344], [0.315, 5.518, 18.703], [7.496, 5.909, 23.059], [10.264, 7.665, 24.816], [0.766, 7.656, 21.07], [3.718, 2.409, 24.447], [4.968, 2.416, 22.862], [5.014, 4.164, 24.818], [5.014, 0.662, 24.817], [4.967, 5.919, 22.861], [3.336, 9.946, 16.011], [4.792, 5.843, 10.328], [4.515, 0.784, 13.535], [3.733, 8.974, 11.106], [4.907, 7.892, 16.926], [7.764, 4.276, 18.272], [2.588, 4.238, 11.756], [10.294, 1.407, 17.763], [8.199, 1.636, 14.927], [2.951, 4.684, 15.01], [9.592, 3.535, 12.195], [3.707, 7.815, 20.983], [7.765, 0.361, 10.324], [3.681, 0.389, 10.894], [9.821, 7.741, 17.022], [1.403, 5.213, 16.145], [3.854, 4.364, 17.037], [4.349, 6.221, 14.52], [3.901, 8.469, 12.959], [6.998, 5.524, 14.435], [3.627, 9.365, 18.902], [2.533, 7.138, 17.693], [2.609, 5.845, 19.917], [1.472, 3.645, 14.032]]}, "structure_after_r2SCAN": {"cell_angstrom": [10.5, 10.5, 30.0], "elements": "O Si O Si O O O Si Si Si Si O O O O O O O Si O O O O O O O O Si Si O O O Si Si Si Si O O O O O Si O Si Si O O Si O O O Si Si Si O O Si O O O O O O O O O O Si Si O O Si O O O Hf Hf O O O O Hf Hf O O Hf O O O Hf Hf O Hf O O O O O O Hf Hf Hf O Hf Hf O O O O O O O O O Hf Hf Hf O O O O Hf Hf O O O Hf O O Hf O Hf Hf O Hf O O O O Hf O O O O O Mg Ba Mg Ba Ba Mg Mg Ba Mg Mg O O O Ba O O O O Ba O O O O", "tags": "000111001000100001110011001000101100001100001110000111111100111110111110122111221122221221111121112222111211111111122221222222111121212122122222111111111111111111111111", "positions_angstrom": [[5.39, 8.342, 5.76], [2.246, 3.444, 5.844], [2.34, 6.485, 7.828], [0.638, 7.756, 13.866], [8.972, 5.35, 10.524], [2.266, 2.265, 12.124], [1.194, 2.421, 5.127], [0.856, 8.887, 6.343], [7.687, 4.495, 10.02], [4.861, 2.137, 6.459], [2.404, 6.354, 6.199], [0.125, 1.775, 7.452], [0.968, 9.062, 14.849], [1.341, 10.381, 5.905], [5.27, 7.155, 8.076], [6.27, 3.005, 6.471], [5.158, 4.375, 8.319], [3.671, 3.789, 10.215], [2.268, 1.147, 10.904], [6.283, 3.585, 16.255], [3.773, 2.955, 5.552], [7.704, 4.504, 8.355], [1.823, 0.994, 14.283], [8.748, 5.54, 16.338], [3.962, 6.274, 5.831], [1.108, 8.76, 7.94], [1.954, 8.313, 10.243], [6.443, 4.4, 7.324], [5.823, 9.786, 6.374], [7.312, 9.922, 5.785], [9.844, 9.23, 10.086], [1.628, 7.661, 5.604], [3.54, 6.999, 13.27], [7.086, 1.75, 10.944], [0.986, 2.712, 8.432], [5.941, 8.342, 8.932], [6.418, 5.698, 6.332], [5.719, 9.681, 8.003], [0.247, 8.306, 12.37], [9.953, 6.932, 14.497], [4.353, 1.982, 8.01], [0.433, 1.247, 5.948], [5.031, 0.62, 5.901], [8.786, 10.09, 6.338], [1.805, 10.337, 15.447], [5.092, 8.055, 10.257], [1.956, 6.847, 13.692], [1.553, 7.498, 8.842], [9.752, 8.802, 6.075], [9.444, 0.815, 5.486], [1.853, 4.984, 5.509], [1.196, 2.249, 13.45], [0.015, 5.155, 10.097], [4.7, 3.274, 16.337], [1.211, 10.517, 11.405], [10.208, 1.993, 12.98], [0.615, 9.087, 11.043], [5.898, 2.286, 9.972], [0.121, 3.906, 9.079], [8.699, 10.322, 7.953], [7.524, 8.392, 9.282], [6.425, 5.1, 10.717], [3.644, 5.988, 11.965], [0.397, 6.546, 9.396], [1.67, 1.8, 9.565], [2.088, 3.343, 7.443], [0.724, 4.699, 11.443], [8.451, 9.736, 9.432], [4.682, 3.051, 9.22], [8.164, 3.025, 10.724], [6.713, 1.533, 12.468], [5.295, 6.881, 6.474], [3.662, 3.882, 20.419], [7.768, 0.879, 24.793], [7.44, 9.629, 22.98], [7.217, 7.666, 19.464], [2.916, 0.798, 18.01], [9.866, 2.973, 16.392], [10.208, 0.884, 24.742], [4.911, 9.635, 22.783], [4.136, 3.188, 14.802], [4.442, 5.903, 20.722], [1.077, 4.379, 23.268], [2.517, 4.378, 24.795], [4.958, 7.884, 24.742], [8.913, 6.129, 24.368], [0.876, 4.243, 21.11], [7.768, 4.379, 24.797], [2.19, 2.629, 22.981], [2.017, 2.625, 20.554], [10.119, 4.64, 15.361], [1.144, 0.464, 16.777], [2.138, 5.396, 17.928], [6.141, 0.765, 21.166], [2.518, 0.878, 24.794], [8.395, 0.526, 17.189], [4.287, 1.902, 17.154], [3.702, 1.305, 20.048], [7.44, 2.63, 22.981], [3.662, 6.128, 24.37], [3.663, 9.627, 24.368], [6.327, 4.38, 23.27], [5.476, 6.429, 19.159], [-0.028, 6.007, 20.595], [7.618, 0.513, 18.953], [2.19, 9.629, 22.98], [8.593, 6.313, 20.113], [8.587, 9.205, 19.78], [6.167, 8.062, 21.182], [1.603, 2.313, 18.64], [8.803, 4.203, 13.862], [6.042, 4.435, 21.121], [6.135, 9.551, 19.0], [9.434, 1.155, 19.617], [5.322, 2.601, 20.593], [1.076, 0.879, 23.269], [8.914, 2.63, 24.37], [10.208, 4.384, 24.739], [10.162, 2.636, 22.784], [0.904, 9.57, 19.03], [7.768, 7.879, 24.794], [1.078, 7.879, 23.266], [8.913, 9.629, 24.369], [2.517, 7.878, 24.793], [10.162, 9.638, 22.783], [10.161, 6.138, 22.783], [4.897, 9.644, 20.612], [6.583, 2.265, 19.083], [1.164, 0.898, 21.196], [2.269, 8.129, 19.505], [2.19, 6.128, 22.98], [10.255, 10.025, 20.549], [6.327, 7.879, 23.269], [7.339, 7.566, 17.504], [6.327, 0.878, 23.268], [0.256, 5.667, 18.647], [7.44, 6.128, 22.982], [10.209, 7.884, 24.739], [0.707, 7.882, 20.993], [3.663, 2.628, 24.37], [4.912, 2.635, 22.786], [4.958, 4.383, 24.741], [4.958, 0.881, 24.741], [4.911, 6.138, 22.785], [3.322, 10.09, 15.929], [4.765, 5.873, 10.365], [4.467, 0.912, 13.596], [3.74, 9.047, 11.101], [4.845, 8.037, 16.891], [7.821, 4.413, 18.33], [2.582, 4.288, 11.791], [10.257, 1.548, 17.713], [8.113, 1.814, 14.914], [2.918, 4.792, 15.02], [9.548, 3.665, 12.203], [3.658, 8.022, 20.934], [7.757, 0.385, 10.319], [3.698, 0.462, 10.896], [9.817, 7.881, 17.03], [1.369, 5.355, 16.111], [3.788, 4.496, 17.01], [4.291, 6.336, 14.543], [3.888, 8.539, 12.939], [6.944, 5.679, 14.59], [3.589, 9.56, 18.843], [2.451, 7.32, 17.644], [2.534, 6.069, 19.872], [1.457, 3.751, 13.984]]}, "run_times": ["melt and quench of 2 cells with the learned potential PET-MAD, 64 runs (168 atoms): 2,081 to 5,093 s each on 4 vCPUs (AMD EPYC, Intel Xeon).", "r²SCAN relaxation, 127 runs (168 atoms): 87 to 958 s each on 16 vCPUs (AMD EPYC, Intel Xeon).", "HSE06 single point, 4 runs (168 atoms): 447 to 773 s each on 16 vCPUs (AMD EPYC, Intel Xeon)."]}